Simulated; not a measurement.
{"formula": "Ca4RhPt", "space_group": "C2/c", "property": "plasma frequency and Fermi velocity", "method": {"name": "r²SCAN", "program": "The DFT code and BoltzTraP2 26.3.1", "known_error": "In our tests on 28 metals, its plasma frequencies missed the measured ones by 13% in the median and were mostly too high, most of all in the magnets Fe and FeSn, at 1.7 and 2.6 times the measured."}, "notes": ["BoltzTraP2 interpolated the bands from 1370 irreducible k-points. The sums over the Fermi surface are at 300 K, without spin–orbit coupling. The plasma frequency is Drude's, unscreened. All electrons are taken to have one mean free path λ, which isn't calculated. Correlations that make electrons heavier are left out."], "structure": {"cell": {"a": 9.143, "b": 13.32, "c": 6.402, "beta": 124.13}, "sites": [["Ca", "8f", 0.1274, 0.1774, 0.0943], ["Ca", "8f", 0.1994, 0.4429, 0.2637], ["Rh", "4e", 0, 0.0033, 0.25], ["Pt", "4e", 0, 0.6366, 0.25]], "relaxed_in": "r²SCAN", "starting_structure": "a calculated one from the Alexandria database"}, "values": {"plasma_frequency_eV": 2.74, "rms_fermi_velocity_1e5_m_per_s": 4.13, "resistivity_times_mean_free_path_1e-16_ohm_m2": 28.6, "lowest_plasma_frequency_eV": 2.25, "highest_plasma_frequency_eV": 3.34, "resistivity_times_mean_free_path_along_best_axis_1e-16_ohm_m2": 20.4, "resistivity_times_mean_free_path_along_worst_axis_1e-16_ohm_m2": 38.2}, "ground_state": {"method": "r²SCAN", "program": "dft", "energy_above_hull_meV_per_atom": 0, "magnetic_order": "none"}, "notes_on_the_results": {"notes": ["The plasma frequency is 3.34 eV at 6° from c, 2.50 along b and 2.25 at 6° from the normal to the bc plane, with a root mean square of 2.74. On their own k-mesh, these sums have 0.45 states per eV and atom at the Fermi level.", "The resistivity times λ is 20.4 × 10⁻¹⁶ Ω m² at 6° from c, 33.9 along b and 38.2 at 6° from the normal to the bc plane, with a harmonic mean of 28.6."]}, "run_times": {"this_property": ["r²SCAN single point with band energies, 8 runs (12 atoms, 150 k-points): from 15 s (bands at 74 k-points) to 31 s (bands at 685 k-points) on 16 vCPUs (AMD EPYC), summing to 3.4 min.", "BoltzTraP2, band interpolation and Boltzmann transport, 4 runs (12 atoms, 6 bands): from 2 s (74 irreducible k-points) to 8 s (1,370 irreducible k-points) on 4 vCPUs (AMD EPYC), summing to 15 s.", "Together these used 55 vCPU-minutes."]}}